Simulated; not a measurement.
{"formula": "CsNaThF6", "space_group": "P-3", "property": "electric field gradients and quadrupole couplings", "method": {"name": "r²SCAN", "program": "dft", "known_error": "In our tests on 74 crystals, 83 quadrupole couplings of various elements lay typically 10% from the measured ones, and within 25% four times in five, though small ones can be far off."}, "notes": ["The gradients are for atoms at rest. Vzz is the tensor's principal value of largest size. A coupling is the size of eQVzz/h, for the isotope's tabulated quadrupole moment Q (Stone, IAEA, INDC(NDS)-0833, 2021). A site's number counts its element's sites in the structure's order.", "Spin–orbit coupling is left out, which can move the gradients at and beside Th. In our tests it moved some heavy elements' by next to nothing, and Bi's in Bi₂Se₃ by over half.", "We haven't compared a gradient at Th with measurement, so the known error doesn't cover it.", "The remaining notes are on the crystal's structure and ground state.", "The gap of a halide in r²SCAN is typically 25 to 35% too narrow, by our tests."], "structure": {"cell": {"a": 6.375, "c": 8.67}, "sites": [["Cs", "2d", "1/3", "2/3", 0.1034], ["Na", "2c", 0, 0, 0.3007], ["Th", "2d", "1/3", "2/3", 0.6102], ["F", "6g", 0.0772, 0.389, 0.414], ["F", "6g", 0.1217, 0.3761, 0.7921]], "relaxed_in": "r²SCAN", "starting_structure": "a guess, made by putting other elements into another crystal's structure, and relaxing or resizing it with learned potentials"}, "values": {"sites": {"Cs": {"Vzz_1e21_V_per_m2": -3.97, "asymmetry": 0.0, "isotope": "133Cs", "quadrupole_coupling_size_MHz": 0.329, "highest_NQR_line_MHz": 0.07}, "Na": {"Vzz_1e21_V_per_m2": 1.59, "asymmetry": 0.0, "Vzz_axis": "along c", "isotope": "23Na", "quadrupole_coupling_size_MHz": 3.99, "highest_NQR_line_MHz": 1.99}, "Th": {"Vzz_1e21_V_per_m2": -17.8, "asymmetry": 0.0, "isotope": "229Th", "quadrupole_coupling_size_MHz": 1338, "highest_NQR_line_MHz": 402}, "F1": {"Vzz_1e21_V_per_m2": 2.59, "asymmetry": 0.48}, "F2": {"Vzz_1e21_V_per_m2": 2.39, "asymmetry": 0.59}}}, "ground_state": {"method": "r²SCAN", "program": "dft", "energy_above_hull_meV_per_atom": 0, "magnetic_order": "none"}, "run_times": {"this_property": ["r²SCAN single point with electric field gradients (18 atoms, 150 k-points): 7 s on 16 vCPUs (AMD EPYC)."]}}